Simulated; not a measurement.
{"formula": "MnFeSiO4", "space_group": "Pnma", "property": "band gap", "method": {"name": "HSE06, without phonons or spin–orbit coupling", "program": "dft", "known_error": "In our tests on 44 magnetic insulators of 3d metals, HSE06 missed the measured gap, mostly an edge of absorption, by 0.7 eV on average, and was usually too wide."}, "notes": ["Excitations within a partly filled d shell can absorb light far below this gap.", "Coordinates of k are in the reciprocal axes of the conventional cell.", "The remaining notes are on the crystal's structure and ground state.", "r²SCAN+U can choose the wrong magnetic order, or give one to a crystal that really has none."], "values": {"band_gap_eV": 3.03, "gap_type": "indirect", "valence_top_at": "zone-boundary point k = (0, 0, 0.5)", "conduction_bottom_at": "Γ", "least_direct_gap_eV": 3.13, "least_direct_gap_at": "Γ", "sizes_of_the_largest_moments_within_atomic_spheres_μB": {"Mn": 4.26, "Fe": 3.47}}, "structure": {"cell": {"a": 10.438, "b": 6.2, "c": 4.881}, "sites": [["Mn", "4a", 0, 0, 0], ["Fe", "4c", 0.2184, 0.25, 0.4817], ["Si", "4c", 0.3998, 0.25, 0.9311], ["O", "4c", 0.0451, 0.25, 0.7062], ["O", "4c", 0.4048, 0.25, 0.2627], ["O", "8d", 0.1686, 0.5387, 0.2912]], "relaxed_in": "r²SCAN+U (U = 1.7 eV on Mn and 2.5 eV on Fe)", "starting_structure": "a calculated one from the Materials Project"}, "ground_state": {"method": "r²SCAN+U", "program": "dft", "energy_above_hull_meV_per_atom": 8, "band_gap_eV": 2.43, "magnetic_order": "antiferromagnetic"}, "run_times": {"this_property": ["HSE06 single point with band energies (28 atoms, 30 k-points, bands at 6 k-points, spin-polarised): 82 s on 16 vCPUs (AMD EPYC)."]}}